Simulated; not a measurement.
{"formula": "Hg2CdSe3", "space_group": "Cc", "property": "point defect", "of": {"defect": "Hg vacancy", "site": ["Hg", "4a", 0.001, 0.0832, 0.0008]}, "method": {"name": "r²SCAN+rVV10 supercell at one k-point, searched from several starting structures in PBEsol, corrected for its size, and set against HSE06's band edges", "program": "VASP 6.6.1, with our DFT code for the band edges and the permittivity, and pydefect 0.10.1 for the correction", "known_error": "This sort of defect wasn't checked systematically, but donors' levels deeper than 0.1 eV were 0.4 eV from measured ones on average, and anion vacancies' 0.6 eV; formation energies were 0.5 eV off for Schottky and Frenkel pairs, nearly all in halides, and a like calculation of neutral oxygen vacancies was 0.8 eV off; those tests had no host whose gap r²SCAN closes."}, "caution": "Some of these results are doubtful; see the notes after them.", "values": {"host_band_gap_eV": 0.37, "stable_charges": [2, 0, -2], "further_charges_may_be_stable": true, "transition_levels": [{"charges": "+2/0", "above_valence_band_eV": 0.14, "below_conduction_band_eV": 0.23}, {"charges": "0/-2", "above_valence_band_eV": 0.27, "below_conduction_band_eV": 0.11}], "formation_energy_with_fermi_level_at_valence_band_top_eV": {"+2": 1.25, "0": 1.53, "-2": 2.06}, "formation_energy_with_fermi_level_in_mid_gap_eV": 1.53, "growth_for_these_energies": {"favours_the_defect": "most", "chemical_potentials_from_elements_at_0_K_eV": {"Hg": -0.51}, "in_equilibrium_with": ["the phases into which the crystal would decompose, in its place", "elemental Se", "solid HgSe from the Materials Project"]}, "opposite_growth": {"chemical_potentials_from_elements_at_0_K_eV": {"Hg": 0.0}, "in_equilibrium_with": ["the phases into which the crystal would decompose, in its place", "elemental Hg"], "adds_to_formation_energy_eV": 0.51}}, "structure": {"cell": {"a": 7.507, "b": 13.003, "c": 7.514, "beta": 109.53}, "sites": [["Hg", "4a", 0.001, 0.0832, 0.0008], ["Hg", "4a", 0, 0.2505, 0.5], ["Cd", "4a", 0.5001, 0.0833, 0.4993], ["Se", "4a", 0.3737, 0.4163, 0.1246], ["Se", "4a", 0.377, 0.082, 0.1266], ["Se", "4a", 0.3762, 0.249, 0.6243]], "relaxed_in": "r²SCAN+rVV10", "starting_structure": "a calculated one from the Alexandria database"}, "ground_state": {"method": "r²SCAN+rVV10", "program": "our DFT code", "energy_above_hull_meV_per_atom": 20, "magnetic_order": "none"}, "notes_on_the_results": {"notes": ["Charges from +2 to −2 were calculated, in a supercell of 48 atoms whose images lie 11.5 Å apart. There, at one mean-value k-point, away from Γ, VASP relaxed 33 defect structures with PBEsol, and then, with r²SCAN+rVV10, the best at each charge that the defect held. A relaxation stops, often at its first step in the second functional, once it is predicted to gain under 4 meV more in the first or 8 meV in the second, and that gain is counted. One that runs out of steps may have up to 50 meV left. The size correction (after Kumagai and Oba) uses a static permittivity taken as 17.1 to 18.0 by axis. In our DFT code's perturbation theory with r²SCAN a polar vibration is too near zero in frequency to fix the permittivity, and that vibration is taken as real and very soft. That functional gives this crystal next to no gap, so the permittivity is a rough one, from a coarse k-mesh that avoids the points of high symmetry. Of two sites it is on the one that is lowest at a charge of −2, by 0.00 eV in PBEsol. Its other charges were started only there, and on another site its levels may differ.", "Aligned by the mean electrostatic potential, HSE06's valence-band top lies 0.23 eV below r²SCAN+rVV10's, and its conduction-band bottom 0.14 eV above r²SCAN+rVV10's, whose gap is 0.00 eV with the supercell's settings. Since its bands meet or nearly do, r²SCAN+rVV10's edges needn't be the same states as HSE06's, so whatever rests on them is rough. Spin–orbit coupling is left out, and may narrow that gap by up to a few tenths of an eV. Unless it is said below, a deep level stays put while those edges move, so its depth changes by that edge's shift.", "The level (+2/0) takes more than one electron at once (negative U), and there the charge +1 lies at most 0.14 eV higher (as 0 with a free hole). The level (0/−2) takes more than one electron at once, but there the charge −1 lies 0.10 eV higher by a hydrogen-like estimate, so near that a negative U isn't shown.", "At a charge of −2, its 4 nearest Se (at first 2.66 Å away) move about 0.35 Å inwards. At a charge of 0, one Se atom nearby moves 1.0 Å towards the site, and then has 1 Se at 2.41 Å, 1 Hg at 2.69 Å and 1 Cd at 2.71 Å, while one other Se atom moves 0.9 Å towards the site. At a charge of +2, one Se atom nearby moves 2.2 Å, into the empty site, and then has 2 Se at 2.38 Å.", "These energies put the crystal 20 meV per atom above its competing phases of other formulas, which is within the functional's error, so it is taken as level with them, which narrows the chemical potentials' range or fixes them.", "At a charge of 0 or above, the vacancy's holes can bond the anions around it in many ways. So further starting structures brought those anions together, or moved one towards the empty site. The most promising new structures, if any, were also relaxed in r²SCAN+rVV10, and count where it finds them clearly lower. A still lower one isn't ruled out. That near the valence-band top, and at so high a charge, (+2/0) may not lie in the gap at all, given the error of the correction for the cell's size. That near the conduction-band bottom, and at so high a charge, (0/−2) may not lie in the gap at all, given the error of the correction for the cell's size.", "The level (+2/0) lies inside r²SCAN's own valence band, and would leave the gap if it moved with that edge to HSE06's. The level (0/−2) lies inside r²SCAN's own conduction band, and would leave the gap if it moved with that edge to HSE06's. Only the nearest neighbours are listed, so longer bonds may be left out.", "The remaining notes are on the crystal's structure and ground state.", "The ground state's bands, in r²SCAN+rVV10, touch or overlap only slightly, and that functional can close a real gap."]}, "run_times": {"this_property": ["Our DFT code, r²SCAN single point (12 atoms, 3×3×3 k-mesh): 10 s on 4 vCPUs (AMD EPYC 9R45).", "Our DFT code, r²SCAN single point (12 atoms, 294 k-points): 44 s on 16 vCPUs (AMD EPYC).", "Our DFT code, r²SCAN single point with band energies, 2 runs (12 atoms, 135 k-points): 25 s (bands at 5 k-points) and 50 s (bands at 211 k-points) on 16 vCPUs (AMD EPYC).", "Our DFT code, r²SCAN single point with band energies (12 atoms, 4×4×4 k-mesh, bands at 4 k-points): 35 s on 4 vCPUs (AMD EPYC).", "Our DFT code, HSE06 single point (12 atoms, 48 k-points): 2.4 min on 32 vCPUs (Intel Xeon).", "Our DFT code, HSE06 single point with band energies, 2 runs (12 atoms, 48 k-points, bands at 5 k-points): 2.7 to 3.0 min each on 32 vCPUs (AMD EPYC).", "Our DFT code, r²SCAN DFPT permittivity and Born charges with their ground state (12 atoms, 3×3×3 k-mesh): 5.4 min on 16 vCPUs (AMD EPYC).", "Our DFT code, r²SCAN DFPT Γ-point phonons with their ground state (12 atoms, 3×3×3 k-mesh): 40 min on 16 vCPUs (AMD EPYC).", "pydefect, finite-size charge corrections, 23 runs: 2 to 3 s each on 4 vCPUs, summing to 51 s.", "Its runs, timed or not, include those on the perfect crystal, and any on an element, but not those behind its hull of competing phases."]}}